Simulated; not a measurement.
{"formula": "BaYPd8B2", "space_group": "P6/mmm", "property": "plasma frequency and Fermi velocity", "method": {"name": "r²SCAN", "program": "The DFT code and BoltzTraP2 26.3.1", "known_error": "In our tests on 28 metals, its plasma frequencies missed the measured ones by 13% in the median and were mostly too high, most of all in the magnets Fe and FeSn, at 1.7 and 2.6 times the measured."}, "notes": ["BoltzTraP2 interpolated the bands from 231 irreducible k-points. The sums over the Fermi surface are at 300 K, without spin–orbit coupling. The plasma frequency is Drude's, unscreened. All electrons are taken to have one mean free path λ, which isn't calculated. Correlations that make electrons heavier are left out."], "values": {"plasma_frequency_eV": 3.46, "rms_fermi_velocity_1e5_m_per_s": 5.44, "resistivity_times_mean_free_path_1e-16_ohm_m2": 24.1, "lowest_plasma_frequency_eV": 2.75, "highest_plasma_frequency_eV": 4.57, "resistivity_times_mean_free_path_along_best_axis_1e-16_ohm_m2": 15.2, "resistivity_times_mean_free_path_along_worst_axis_1e-16_ohm_m2": 34.2}, "structure": {"cell": {"a": 5.49, "c": 7.627}, "sites": [["Ba", "1a", 0, 0, 0], ["Y", "1b", 0, 0, 0.5], ["Pd", "2c", "1/3", "2/3", 0], ["Pd", "6i", 0.5, 0, 0.3079], ["B", "2d", "1/3", "2/3", 0.5]], "relaxed_in": "r²SCAN", "starting_structure": "a calculated one, made by putting other elements into a structure from the Materials Project or the Crystallography Open Database and relaxing it with the learned potential PET-OMat"}, "ground_state": {"method": "r²SCAN", "program": "dft", "energy_above_hull_meV_per_atom": 29, "magnetic_order": "none"}, "notes_on_the_results": {"notes": ["The plasma frequency is 2.75 eV in the ab plane and 4.57 along c, with a root mean square of 3.46. On their own k-mesh, these sums have 0.26 states per eV and atom at the Fermi level.", "The resistivity times λ is 34.2 × 10⁻¹⁶ Ω m² in the ab plane and 15.2 along c, with a harmonic mean of 24.1."]}, "run_times": {"this_property": ["r²SCAN single point with band energies (12 atoms, 245 k-points, bands at 48 k-points): 20 s on 4 vCPUs (AMD EPYC).", "r²SCAN single point with band energies, 4 runs (12 atoms, 245 k-points): from 9 s (bands at 95 k-points) to 23 s (bands at 320 k-points) on 16 vCPUs (AMD EPYC), summing to 62 s.", "BoltzTraP2, band interpolation and Boltzmann transport, 3 runs (12 atoms, 6 bands): from 3 s (48 irreducible k-points) to 6 s (231 irreducible k-points) on 4 vCPUs (AMD EPYC), summing to 12 s.", "Together these used 19 vCPU-minutes."]}}